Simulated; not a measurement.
{"formula": "Cu2SnS3", "space_group": "Cc", "property": "point defect", "of": {"defect": "Mg on Cu's site", "site": ["Cu", "4a", 0.0098, 0.2477, 0.4995]}, "method": {"name": "HSE06 supercell at one k-point, with the atoms held where r²SCAN left them after a search in PBEsol, and corrected for its size", "program": "VASP 6.6.1, with our DFT code for the band gap and the permittivities, and pydefect 0.10.1 for the correction", "known_error": "Twenty donors' levels were 0.13 eV from measured ones on average, but the eight deeper than 0.1 eV were 0.3 off and the worst 1.2; those tests had no host whose gap r²SCAN closes."}, "notes": ["Only the nearest neighbours are listed, so longer bonds may be left out.", "The values leave out spin–orbit coupling.", "The remaining notes are on the crystal's structure and ground state.", "r²SCAN puts Cu's and Ag's filled d levels too high, so such a compound's gap is typically 0.6 to 1.1 eV too narrow, and can close."], "caution": "Some of these results are doubtful; see the notes after them.", "values": {"host_band_gap_eV": 0.57, "stable_charges": [1, 0], "further_charges_may_be_stable": true, "transition_levels": [{"charges": "+1/0", "above_valence_band_eV": null, "below_conduction_band_eV": null}]}, "structure": {"cell": {"a": 6.642, "b": 11.502, "c": 6.665, "beta": 109.64}, "sites": [["Cu", "4a", 0, 0.0819, 0], ["Cu", "4a", 0.0098, 0.2477, 0.4995], ["Sn", "4a", 0.0211, 0.4072, 0.0168], ["S", "4a", 0.371, 0.0904, 0.1171], ["S", "4a", 0.3756, 0.2606, 0.6352], ["S", "4a", 0.4062, 0.4155, 0.1353]], "relaxed_in": "r²SCAN", "starting_structure": "a measured one from the Crystallography Open Database"}, "ground_state": {"method": "r²SCAN", "program": "our DFT code", "energy_above_hull_meV_per_atom": 19, "magnetic_order": "none"}, "notes_on_the_results": {"notes": ["Charges from +1 to −1 were calculated, in a supercell of 48 atoms whose images lie 10.2 Å apart. There, at one mean-value k-point, away from Γ, VASP relaxed ten defect structures with PBEsol, and then, with r²SCAN, the best at each charge that the defect held. A relaxation stops, often at its first step in the second functional, once it is predicted to gain under 4 meV more in the first or 8 meV in the second, and that gain is counted. One that runs out of steps may have up to 50 meV left. The size correction (after Kumagai and Oba) uses a static permittivity of 13.9 to 14.7 by axis, from our DFT code's perturbation theory with r²SCAN. That functional gives this crystal next to no gap, so the permittivity is a rough one, from a coarse k-mesh that avoids the points of high symmetry. Of two sites it is on the one that is lowest at a charge of +1, by 0.00 eV in PBEsol. Its other charges were started only there, and on another site its levels may differ.", "VASP then ran HSE06 on two of the defect's structures and on the perfect cell, with the atoms held. Those are the states that were stable in r²SCAN or might become so, and the hybrid hasn't tested any other charge. The valence-band top is the perfect cell's highest level, moved by r²SCAN's step from its k-point to the true top, and the gap of 0.6 eV is HSE06's by our DFT code.", "As the Fermi level rises through the gap, the defect's charge goes from +1 to 0. (+1/0) isn't settled: at a charge of 0, not every starting structure settled in the search for a distortion that traps its electron. It isn't known whether the defect can turn negative.", "Counting from the valence-band top, the study from r²SCAN's energies, in the same gap, has (+1/0) not settled.", "At a charge of +1, it has 4 S at 2.40 to 2.47 Å, where Cu had 4 S at 2.29 to 2.33 Å.", "In HSE06 some of the charge is in a band at a charge of 0, so that state is left out.", "These further numbers aren't settled. A state at a charge of 0 isn't counted, since some of the charge is in a band. If it is counted, then by HSE06's own states, at +1 and 0, (+1/0) lies 0.52 eV inside the conduction band. The energy of so spread an electron depends on the cell. At its one k-point, the perfect crystal's lowest empty level lies 0.77 eV above the conduction-band bottom, and the electron gains up to 0.14 eV by exchange with itself.", "In r²SCAN the crystal's bands meet or nearly do, so its step to the valence-band top is rough."]}, "run_times": {"this_property": ["Our DFT code, r²SCAN single point, 2 runs (12 atoms): 12 s (36 k-points) and 23 s (180 k-points) on 4 vCPUs (AMD EPYC).", "Our DFT code, HSE06 single point with band energies, 2 runs (12 atoms, 4×4×4 k-mesh): 2.0 min (bands at 4 k-points) and 2.3 min (bands at 5 k-points) on 16 vCPUs (AMD EPYC).", "Our DFT code, HSE06 single point (12 atoms, 4×4×4 k-mesh): 76 s on 16 vCPUs (AMD EPYC).", "Our DFT code, r²SCAN single point with band energies (12 atoms, 84 k-points, bands at 4 k-points): 12 s on 4 vCPUs (AMD EPYC).", "Our DFT code, r²SCAN DFPT permittivity and Born charges with their ground state (12 atoms, 36 k-points): 3.0 min on 16 vCPUs (AMD EPYC).", "Our DFT code, r²SCAN DFPT Γ-point phonons with their ground state (12 atoms, 36 k-points): 22 min on 16 vCPUs (AMD EPYC).", "pydefect, finite-size charge corrections, 13 runs: 2 to 3 s each on 4 vCPUs, summing to 29 s.", "Its runs, timed or not, include those on the perfect crystal, and the semilocal search for the defect's structures."]}}